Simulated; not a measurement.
{"material": "amorphous SiO₂/largely crystalline HfO₂ with an oxide layer of 75% Sn and 25% Nd", "family": "dipole layers between amorphous silica and largely crystalline hafnia", "design": {"dopant": "Sn", "codopant": "Nd", "share": 25}, "added_cations_1e14_per_cm2": {"Nd": 1.81, "Sn": 5.44}, "method": "Learned potentials made this structure. NEP89 quenched the two films, and PET-MAD relaxed them, and then, with every mass set to 25 u, melted the middle of the stack at 5000 K, held it at 3200 K for 4.5 ps, cooled it to 1400 K in 9 ps and then to 100 K, and relaxed it. r²SCAN in our DFT code at 500 eV (PAW, Γ point, dipole correction) then relaxed it for up to 12 steps, towards 0.12 eV/Å. Atoms tagged 0 stayed where the potentials put them, and those tagged 2 moved as one body. The undoped stacks' and crystalline oxides' values were calculated beforehand in our DFT code, with the same PAW files. A threshold shift is the vacuum step of a blank, which is the same stack with a layer of HfO₂, less this stack's. The learned potential is poor for open 4f shells, so it melted La in place of Nd, and only the DFT relaxation tells the two apart. There Nd is trivalent, with its 4f electrons held in the core, so their levels are left out of the gap.", "check_against_measurements": "This method missed its check: for six elements, differences between mean shifts were 0.32 V off, where 0.25 was allowed and predicting no change gives 0.44. That supports a large change's direction, and not its size. The other quantities are unchecked. No measured shift was compared for Nd. No measured shift was compared for Sn.", "limits": "There is no silicon channel, gate metal or fixed charge, and the layer was put at the interface by hand. The potentials have no explicit long-range electrostatics. PET-MAD's energies favour large dipoles more than r²SCAN's do, so it probably exaggerates differences between layers. The slab's free faces can set its gap. The melt's height is fixed by an assumed volume for each oxide, which the added thickness mostly repeats.", "note": "This is one small glass. Its step scatters from glass to glass by 0.6 to 1.2 V, depending on the layer, so only the mean of many is a prediction. A state's shares are as our DFT code divides it among the atoms, and another division would give other shares.", "caution": "Some of these results are doubtful; see the notes after them.", "zero_of_the_shifts": "The blank only adds HfO₂ to HfO₂, which should shift nothing, yet its vacuum step lies 0.26 ± 0.05 V from that of the stack with no layer, for an unknown cause. So the zero of these shifts is unsure by about that much, and those from the blank were mostly more negative than the measured ones. This layer's mean shift is negative from the blank and positive from the stack with no layer, so the calculation doesn't show which way it moves a threshold.", "threshold_shift_of_all_cells_V": {"mean": -0.174, "standard_error": 0.07, "cells": 122, "mean_from_the_stack_with_no_layer": 0.072}, "r2SCAN": {"vacuum_step_hafnia_less_silica_eV": -0.531, "slab_gap_eV": 1.993, "highest_filled_state_shares": {"O": 0.95, "Si": 0.0, "Hf": 0.05, "Sn": 0.0, "Nd": 0.0}, "lowest_empty_state_shares": {"O": 0.62, "Si": 0.02, "Hf": 0.04, "Sn": 0.33, "Nd": 0.0}, "threshold_shift_V": -1.113, "largest_force_left_eV_per_angstrom": 1.235, "dopants": {"Nd": {"effective_coordination_number": 5.69, "oxygen_bond_angstrom": 2.407, "share_of_its_oxygens_on_Si": 0.0, "share_of_its_oxygens_on_Hf": 0.92}, "Sn": {"effective_coordination_number": 4.65, "oxygen_bond_angstrom": 2.006, "share_of_its_oxygens_on_Si": 0.29, "share_of_its_oxygens_on_Hf": 0.67}}, "Si_O_Si_bridges": 45, "oxygens_on_one_Si": 6, "O_O_bonds": 0}, "structure_from_the_learned_potentials": {"cell_angstrom": [10.5, 10.5, 29.0], "elements": "O Si Si O O Si Si O O Si O O Si O O O O O Si O O O O O O O O O Si O O Si O O O Si Si O O O Si O O O Si O O Si O O Si Si Si O Si O O O O Si O O Si Si Si O Si Si O O O O O O Hf O Hf Hf O O O O Hf Hf O Hf O O O O O O Hf Hf O O Hf Hf O O Hf O O Hf Hf O O O O Hf Hf O O Hf O O Hf O O O O O Hf O O Hf O Hf O Hf O O O O Hf O O O Hf O O O O Hf O Sn O O O Nd Sn O O O Nd Sn O O O Sn Sn O O O O O Sn", "tags": "01110100000101101000111101010101000000001111011110100011100101011101100111221122212122111222121122112212222111121121112212121211122222121122112111111111111111111111111", "positions_angstrom": [[0.079, 10.281, 7.533], [7.925, 3.112, 11.617], [7.364, 5.56, 10.427], [0.87, 3.546, 9.648], [1.404, 2.57, 7.329], [6.535, 3.213, 8.953], [5.028, 10.358, 6.897], [2.867, 2.865, 5.219], [10.083, 4.404, 7.553], [9.795, 4.608, 5.941], [2.537, 8.238, 8.301], [8.501, 4.575, 11.098], [1.362, 2.436, 5.708], [8.892, 8.51, 11.529], [4.879, 3.194, 11.72], [9.0, 10.304, 5.374], [8.08, 6.827, 9.724], [5.268, 10.115, 8.476], [1.043, 3.939, 8.129], [8.203, 4.44, 5.59], [8.68, 9.162, 8.946], [6.595, 8.992, 10.451], [0.848, 2.253, 11.871], [0.617, 8.722, 10.166], [4.459, 1.349, 6.594], [0.111, 10.337, 12.179], [0.972, 0.906, 5.317], [4.107, 8.879, 10.817], [0.024, 10.211, 5.896], [2.314, 4.458, 11.504], [4.045, 9.175, 6.364], [4.532, 2.125, 10.62], [6.815, 3.069, 7.373], [0.403, 8.743, 5.374], [2.076, 5.134, 7.734], [9.358, 0.05, 8.585], [3.682, 5.298, 7.956], [0.218, 3.483, 5.181], [10.279, 6.094, 5.492], [7.656, 1.917, 5.254], [3.997, 8.159, 12.281], [3.121, 8.892, 13.456], [0.591, 7.861, 12.842], [2.925, 2.035, 10.403], [0.621, 7.326, 6.114], [3.869, 5.432, 9.564], [6.554, 0.639, 18.592], [5.254, 9.801, 10.094], [5.156, 0.665, 10.939], [2.228, 7.192, 5.904], [10.487, 8.798, 11.685], [4.264, 2.882, 6.065], [7.805, 0.562, 6.119], [8.265, 0.832, 7.664], [10.178, 1.202, 11.449], [7.404, 2.513, 10.157], [6.611, 4.802, 9.213], [6.435, 10.212, 6.115], [4.238, 3.925, 7.322], [2.799, 5.792, 10.746], [4.31, 6.599, 7.203], [1.515, 6.438, 9.978], [3.308, 7.849, 6.913], [1.798, 3.077, 10.878], [1.17, 7.702, 9.013], [9.892, 0.889, 9.87], [7.058, 3.302, 5.802], [8.033, 8.362, 10.164], [3.398, 6.704, 11.919], [5.545, 3.432, 5.186], [0.199, 7.421, 7.699], [8.903, 1.907, 12.119], [9.647, 7.173, 20.237], [9.857, 2.358, 17.966], [4.211, 3.761, 22.293], [0.329, 3.764, 23.768], [9.919, 5.487, 16.047], [5.987, 5.98, 16.589], [5.626, 5.516, 21.811], [3.097, 5.511, 22.005], [2.771, 0.26, 23.816], [8.557, 8.83, 18.001], [6.875, 2.01, 23.394], [2.413, 0.172, 17.325], [8.348, 5.511, 22.006], [6.876, 9.01, 23.394], [2.241, 8.942, 15.918], [9.312, 7.253, 15.236], [4.83, 4.866, 17.781], [8.02, 7.26, 23.818], [5.58, 3.764, 23.766], [5.624, 2.014, 21.808], [0.59, 5.698, 19.649], [1.626, 9.009, 23.395], [4.552, 2.195, 17.893], [5.426, 2.22, 14.972], [1.625, 5.51, 23.396], [4.212, 7.261, 22.295], [10.083, 5.147, 17.983], [4.326, 3.745, 20.161], [1.625, 2.01, 23.394], [0.33, 0.264, 23.767], [2.138, 1.724, 18.647], [9.463, 3.761, 22.294], [9.462, 7.263, 22.294], [0.329, 7.266, 23.77], [0.375, 2.015, 21.81], [6.844, 3.77, 19.499], [9.81, 0.331, 20.186], [8.426, 3.798, 18.29], [5.499, 5.476, 19.655], [3.098, 9.01, 22.006], [1.639, 1.325, 15.729], [3.059, 3.684, 18.441], [8.021, 0.26, 23.816], [2.499, 5.754, 18.701], [5.556, 1.954, 19.659], [0.876, 7.57, 18.613], [2.77, 7.258, 23.818], [3.097, 2.013, 22.005], [10.399, 3.811, 15.044], [8.347, 9.012, 22.006], [0.389, 2.083, 19.653], [2.771, 3.76, 23.819], [9.55, 3.742, 20.139], [9.461, 0.262, 22.292], [4.554, 10.311, 16.224], [1.863, 3.168, 15.056], [1.189, 6.583, 15.873], [4.211, 0.262, 22.293], [5.579, 0.265, 23.766], [0.376, 5.516, 21.811], [8.348, 2.012, 22.004], [5.579, 7.264, 23.769], [10.06, 8.994, 19.254], [0.376, 9.014, 21.81], [1.532, 3.827, 19.815], [7.146, 3.446, 12.969], [6.876, 5.51, 23.395], [5.626, 9.014, 21.811], [4.489, 7.12, 20.219], [7.492, 0.133, 15.785], [8.021, 3.76, 23.818], [6.005, 1.333, 16.576], [5.356, 8.06, 13.253], [8.238, 8.813, 16.06], [2.251, 4.012, 16.685], [9.907, 9.725, 15.204], [0.642, 10.137, 17.93], [9.48, 1.483, 15.873], [4.374, 8.708, 15.103], [3.29, 3.719, 13.929], [7.945, 5.204, 16.648], [4.445, 0.386, 20.229], [5.496, 9.01, 19.251], [2.486, 7.347, 17.446], [6.463, 7.904, 15.742], [6.311, 6.048, 11.542], [3.323, 9.031, 18.267], [0.712, 8.271, 14.783], [6.986, 6.647, 13.374], [7.585, 2.609, 16.881], [5.095, 2.545, 9.175], [4.135, 7.059, 16.255], [6.467, 6.749, 18.445], [5.781, 5.348, 14.552], [5.25, 3.6, 13.632]]}, "structure_after_r2SCAN": {"cell_angstrom": [10.5, 10.5, 29.0], "elements": "O Si Si O O Si Si O O Si O O Si O O O O O Si O O O O O O O O O Si O O Si O O O Si Si O O O Si O O O Si O O Si O O Si Si Si O Si O O O O Si O O Si Si Si O Si Si O O O O O O Hf O Hf Hf O O O O Hf Hf O Hf O O O O O O Hf Hf O O Hf Hf O O Hf O O Hf Hf O O O O Hf Hf O O Hf O O Hf O O O O O Hf O O Hf O Hf O Hf O O O O Hf O O O Hf O O O O Hf O Sn O O O Nd Sn O O O Nd Sn O O O Sn Sn O O O O O Sn", "tags": "01110100000101101000111101010101000000001111011110100011100101011101100111221122212122111222121122112212222111121121112212121211122222121122112111111111111111111111111", "positions_angstrom": [[0.079, 10.281, 7.533], [7.932, 3.024, 11.606], [7.53, 5.504, 10.468], [0.857, 3.532, 9.649], [1.404, 2.57, 7.329], [6.546, 3.18, 8.962], [5.028, 10.358, 6.897], [2.867, 2.865, 5.219], [10.083, 4.404, 7.553], [9.795, 4.608, 5.941], [2.537, 8.238, 8.301], [8.607, 4.456, 11.11], [1.362, 2.436, 5.708], [8.848, 8.495, 11.48], [4.856, 3.223, 11.583], [9.0, 10.304, 5.374], [8.151, 6.768, 9.667], [5.268, 10.115, 8.476], [1.043, 3.939, 8.129], [8.203, 4.44, 5.59], [8.646, 9.169, 8.936], [6.543, 8.891, 10.405], [0.843, 2.188, 11.886], [0.59, 8.733, 10.092], [4.459, 1.349, 6.594], [0.11, 10.247, 12.182], [0.972, 0.906, 5.317], [4.05, 8.848, 10.701], [0.024, 10.211, 5.896], [2.267, 4.434, 11.525], [4.045, 9.175, 6.364], [4.504, 2.086, 10.546], [6.815, 3.069, 7.373], [0.403, 8.743, 5.374], [2.076, 5.134, 7.734], [9.358, 0.05, 8.585], [3.682, 5.298, 7.956], [0.218, 3.483, 5.181], [10.279, 6.094, 5.492], [7.656, 1.917, 5.254], [3.952, 8.129, 12.147], [3.039, 8.866, 13.27], [0.561, 7.668, 12.617], [2.894, 2.026, 10.357], [0.621, 7.326, 6.114], [3.854, 5.39, 9.563], [6.214, 0.279, 18.428], [5.241, 9.767, 10.063], [5.116, 0.629, 10.919], [2.228, 7.192, 5.904], [10.444, 8.744, 11.585], [4.264, 2.882, 6.065], [7.805, 0.562, 6.119], [8.265, 0.832, 7.664], [10.175, 1.125, 11.46], [7.417, 2.441, 10.142], [6.609, 4.751, 9.365], [6.435, 10.212, 6.115], [4.238, 3.925, 7.322], [2.761, 5.74, 10.72], [4.31, 6.599, 7.203], [1.496, 6.432, 9.971], [3.308, 7.849, 6.913], [1.771, 3.051, 10.883], [1.173, 7.689, 8.988], [9.918, 0.859, 9.877], [7.058, 3.302, 5.802], [8.001, 8.308, 10.113], [3.43, 6.637, 11.863], [5.545, 3.432, 5.186], [0.199, 7.421, 7.699], [8.882, 1.799, 12.116], [9.205, 6.81, 19.974], [9.549, 2.025, 17.815], [3.797, 3.416, 22.062], [-0.085, 3.419, 23.537], [9.375, 5.052, 15.704], [5.555, 5.624, 16.5], [5.212, 5.171, 21.579], [2.683, 5.166, 21.774], [2.357, -0.085, 23.585], [8.262, 8.276, 17.745], [6.46, 1.665, 23.163], [2.037, -0.151, 17.137], [7.934, 5.167, 21.774], [6.461, 8.665, 23.163], [1.983, 8.564, 15.682], [8.409, 6.626, 14.458], [4.412, 4.514, 17.588], [7.606, 6.915, 23.586], [5.166, 3.419, 23.534], [5.21, 1.669, 21.577], [0.157, 5.314, 19.409], [1.212, 8.664, 23.164], [4.242, 1.866, 17.64], [5.39, 1.768, 14.671], [1.211, 5.165, 23.165], [3.798, 6.916, 22.064], [9.678, 4.821, 17.653], [3.939, 3.41, 19.91], [1.211, 1.665, 23.162], [-0.084, -0.081, 23.536], [1.774, 1.346, 18.438], [9.049, 3.416, 22.062], [9.048, 6.918, 22.063], [-0.085, 6.921, 23.539], [-0.039, 1.67, 21.579], [6.467, 3.445, 19.247], [9.461, -0.028, 19.917], [8.083, 3.441, 18.086], [5.107, 5.13, 19.494], [2.684, 8.665, 21.774], [1.26, 0.923, 15.472], [2.676, 3.316, 18.179], [7.607, -0.085, 23.585], [2.031, 5.333, 18.325], [5.182, 1.612, 19.458], [0.6, 7.258, 18.552], [2.356, 6.913, 23.587], [2.683, 1.668, 21.773], [9.969, 3.379, 14.877], [7.933, 8.667, 21.774], [0.051, 1.761, 19.496], [2.357, 3.415, 23.588], [9.196, 3.454, 19.895], [9.047, -0.083, 22.061], [4.242, 10.022, 16.097], [1.476, 2.732, 14.698], [0.45, 6.373, 15.671], [3.796, -0.083, 22.062], [5.165, -0.08, 23.535], [-0.038, 5.171, 21.58], [7.934, 1.667, 21.773], [5.165, 6.919, 23.538], [9.709, 8.623, 19.077], [-0.038, 8.669, 21.578], [1.176, 3.49, 19.574], [7.078, 3.399, 12.899], [6.462, 5.165, 23.164], [5.212, 8.669, 21.58], [4.042, 6.749, 19.962], [7.212, -0.293, 15.69], [7.607, 3.415, 23.587], [5.744, 1.001, 16.424], [5.293, 8.001, 13.13], [7.887, 8.385, 15.865], [1.974, 3.5, 16.331], [9.493, 9.16, 14.919], [0.215, 9.765, 17.545], [9.252, 0.97, 15.898], [4.03, 8.449, 14.992], [3.154, 3.146, 13.806], [7.472, 4.836, 16.427], [4.027, 0.067, 19.98], [5.059, 8.694, 19.172], [2.134, 7.024, 17.312], [6.111, 7.504, 15.431], [6.663, 6.146, 11.675], [2.964, 8.711, 18.053], [0.491, 7.981, 14.527], [6.614, 6.533, 13.518], [7.342, 2.212, 16.666], [5.11, 2.477, 9.117], [3.749, 6.725, 16.025], [6.013, 6.462, 18.215], [5.522, 5.126, 14.347], [5.132, 3.282, 13.526]]}, "notes_on_the_results": {"known_limit": "Where our DFT code holds a lanthanide's 4f shell in the core, it uses pslibrary's PAW files with an added f projector. That projector was set by agreement with VASP, so a repeat in VASP isn't wholly independent. "}, "run_times": ["melt and quench of 2 cells with the learned potential PET-MAD, 64 runs (167 atoms): 2,183 to 5,127 s each on 4 vCPUs (AMD EPYC, Intel Xeon).", "r²SCAN relaxation in our DFT code, 128 runs (167 atoms): 126 to 1,354 s each on 16 vCPUs (AMD EPYC, Intel Xeon).", "HSE06 single point in our DFT code, 3 runs (167 atoms): 932 to 1,155 s each on 16 vCPUs (Intel Xeon)."]}